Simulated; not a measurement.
{"formula": "Nb3Se5Cl7", "space_group": "P2_1/m", "property": "relaxed structure and ground state", "method": {"name": "rVV10", "program": "VASP 6.6.1", "in_general": "The crystal is relaxed with density functional theory in VASP, a plane-wave PAW code, using rVV10, a nonlocal van der Waals functional, with spin. DFT starts from a learned potential's guess (PET-MAD or PET-OMat) where that lies near the starting structure, and from the starting structure too where the guess goes far. A few collinear magnetic orders are tried wherever a moment survives, and the relaxation keeps the starting symmetry unless such an order lowers it. All this is at 0 K, for perfectly ordered crystals, without zero-point energy, spin–orbit coupling or a Hubbard U. VASP gives the energies, forces and stresses, and our own optimiser moves the atoms and the cell, with the stress corrected for the finite cutoff."}, "structure": {"cell": {"a": 7.631, "b": 12.823, "c": 8.059, "beta": 106.43}, "sites": [["Nb", "2e", 0.0933, 0.25, 0.0137], ["Nb", "4f", 0.4772, 0.1099, 0.4394], ["Se", "2e", 0.0667, 0.25, 0.7223], ["Se", "4f", 0.2082, 0.5299, 0.3698], ["Se", "4f", 0.3103, 0.0263, 0.6592], ["Cl", "2e", 0.2081, 0.25, 0.3696], ["Cl", "2e", 0.5538, 0.25, 0.6857], ["Cl", "2e", 0.6775, 0.25, 0.3479], ["Cl", "4f", 0.1118, 0.6167, 0.9642], ["Cl", "4f", 0.3526, 0.117, 0.0911]], "relaxed_in": "rVV10", "starting_structure": "a measured one from the Crystallography Open Database", "before_relaxation": {"space_group": "P2_1/m", "cell": {"a": 7.599, "b": 12.675, "c": 8.051, "beta": 106.27}, "sites": [["Nb", "2e", 0.0939, 0.25, 0.0223], ["Nb", "4f", 0.4767, 0.11, 0.4392], ["Se", "2e", 0.0697, 0.25, 0.7369], ["Se", "4f", 0.213, 0.5303, 0.3756], ["Se", "4f", 0.315, 0.0265, 0.657], ["Cl", "2e", 0.2108, 0.25, 0.375], ["Cl", "2e", 0.5545, 0.25, 0.6819], ["Cl", "2e", 0.6762, 0.25, 0.3532], ["Cl", "4f", 0.1094, 0.6164, 0.9596], ["Cl", "4f", 0.354, 0.1182, 0.0983]]}}, "values": {"volume_Å3_per_atom": 25.21, "density_g_per_cm3": 4.05, "formation_energy_eV_per_atom": -1.109, "band_gap_eV": 0.85, "least_direct_gap_eV": 0.9, "magnetic_order": "none"}, "measured": ["Measured at an unlisted temperature: a = 7.599 Å, b = 12.675 Å, c = 8.051 Å and β = 106.27° (Rijnsdorp and Jellinek, Journal of Solid State Chemistry 28, 149, 1979; COD 1525157). The relaxed volume is 1.6% larger. In the measured cell, the relaxed fractional coordinates put every atom within 0.12 Å of its measured place."], "notes_on_the_results": {"notes": ["Relaxed Nb₃Se₅Cl₇: space group P2_1/m, 30 atoms in the primitive cell, 25.21 Å³ per atom, 4.05 g/cm³", "Neighbours: Nb1 has 1 Se at 2.30 Å and 5 Cl (2 at 2.36, 2 at 2.55 and 1 at 2.75 Å) [NbSeCl₅ octahedron, uneven bonds, angles 75 to 102°]. Nb2 has 4 Cl at 2.60 to 2.70 Å, 4 Se (1 at 2.65, 2 at 2.66 and 1 at 2.68 Å) and 1 Nb at 2.97 Å. Se1 has 1 Nb at 2.30 Å. Se2 and Se3 have 1 Se at 2.35 Å and 2 Nb at 2.65 to 2.68 Å. Cl1 has 3 Nb (2 at 2.67 and 1 at 2.75 Å). Cl2, Cl3 and Cl5 have 2 Nb at 2.55 to 2.70 Å (87 to 107° apart). Cl4 has 1 Nb at 2.36 Å.", "The strongest bonds, judged by their lengths, form chains, and the shortest contact between those is Se–Cl at 3.31 Å.", "Formation energy: −1.109 eV per atom, from bcc Nb (space group Im-3m), trigonal Se (space group P3_121) and Cl₂ molecules.", "Magnetism: no moments. No lower state came from starting with parallel or opposed spins.", "Band gap (rVV10): 0.85 eV, indirect, from the zone-boundary point k = (0.5, 0, −0.5) to the zone-boundary point k = (0, 0, 0.5). The least direct gap is 0.90 eV, at a point near k = (0.52, 0, −0.27). Here k is in the reciprocal axes of the conventional cell."]}, "run_times": {"this_calculation": ["VASP, rVV10 single point, 4 runs (30 atoms): from 3.4 min (12 k-points, light settings) to 31 min (32 k-points) on 32 vCPUs, summing to 44 min.", "The learned potential PET-OMat, finite-difference Hessian to precondition DFT's relaxation, 3 runs (30 atoms): 10 to 12 s each on 4 vCPUs (Intel Xeon), summing to 33 s.", "VASP, rVV10 relaxation, 3 runs (30 atoms): from 19 min (8 k-points, 10 steps) to 67 min (32 k-points, 3 steps) on 32 vCPUs (AMD EPYC), summing to 2.1 h.", "VASP, rVV10 single point with band energies (30 atoms, 32 k-points, bands at 153 k-points): 2.1 h on 32 vCPUs (AMD EPYC).", "Together these used 158 vCPU-hours."]}}